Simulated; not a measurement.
{"film": "amorphous InGaZnO₄ of low density (5.24 g/cm³)", "defect": "one N in place of an O", "series": "N atoms in place of O in amorphous InGaZnO₄ of low density (5.24 g/cm³), from site to site", "method": "Plane-wave PAW DFT in our DFT code, at the one k-point (¼, ¼, ¼) and at the film's own fixed lattice. r²SCAN found the structures, with the middle of a smooth cutoff at 330 eV in the searches and then at 540 eV. HSE06, DD-PBE0 and HISS are single points at those structures, at 510 eV. DD-PBE0 has 1/ε∞ = 0.307 of exact exchange, by the film's calculated ε∞, and HISS is a double range-separated hybrid. An even number of electrons was relaxed without spin, and then tested for a lower magnetic state in r²SCAN, but not in the hybrids. \"HSE06, relaxed\" is no single point, but has each structure converged again in HSE06. At each charge DFT relaxed starting structures about the site. Where a first round of those gave a form of the wanted sort, with an even number of electrons, a learned potential proposed more. The lowest form of that sort was taken, which needn't be the lowest in the cell. Where hops were searched, it then settled, step by step, into any lower minimum that it reaches with its charge kept, either over less than 0.2 eV or, if that minimum is no hop away, by a way no higher than its lowest hop. The film wasn't annealed about it. At −1 it's the ion N³⁻ at the chosen O's site, or within 2.5 Å of it. At 0 that N has one hole, and at +1 it's bonded to a neighbouring O, wherever the two then lie. A lone N with two holes, or one that is bonded to several O, wasn't searched. A single hole counts as trapped if two atoms have at least 0.45 of its spin in r²SCAN, by Hirshfeld's moments. r²SCAN tends to spread a hole, and to distort the film too little about it. It may find none where a hybrid would, and the hybrids' single points may bind one too weakly. That, or a missed form, would make the correlation energy U too low. A formation energy has the Fermi level at the same method's conduction edge, counts N from ½N₂ and O from ½O₂ at rest, and has Kumagai and Oba's correction for a charge's images. A level (q/q′) is the Fermi level at which those charges' lowest forms tie. Unless they say otherwise, levels are counted from the same method's conduction edge in the perfect cell, with its atoms at rest, so a positive one is in the band. The valence edge is that cell's highest filled level, and a level under it means that the holes would rather be in the band. Two charges' forms may lie at different places, and what is calculated from both then includes the energy of that move. The edges are from a 2×2×2 mesh through Γ. Electrons that spread over more than a quarter of the atoms are the band's, and give no value. Atoms' charges and spins, lengths and harmonic wavenumbers are r²SCAN's, the last with all but the defect's own atoms held. A free energy adds the ideal gases, those atoms' modes and an O₂'s spin states, less the chosen O's three modes for each O of the film that those atoms include or replace, and no other change in the film's vibrations or edges. To see whether the glass itself had relaxed, each of r²SCAN's forms was undone and relaxed, which can miss a gain. A form one hop away wasn't, and may include one. It's the end of a hop that was recorded, and others may end lower. In, Ga and Zn count as bonded to O, F or N within 2.65, 2.35 and 2.5 Å, and to Cl within 0.35 more. Two anions are bonded within 2.1 Å, or 2.3 with Cl. A metal's count of O leaves out an added O₂. Its bond to O is broken or made if it passes that length by 0.15 Å on both sides. Coordinates are in Å from the middle of the defect's anions, or from the O that has most of a lone hole, as are a form's distances to the chosen site and to other forms. The film's change leaves out any atom that is added or taken out, with its bonds.", "film's_making": "The film is modelled by 8 cubic, periodic and stoichiometric cells of 168 atoms, with no surface and no hydrogen of their own. A learned potential cooled each from a melt, at 10 K/ps from 1,900 to 700 K, in a swollen box that it then released, which left it less dense, with wider voids. r²SCAN relaxed the cells to zero pressure, though a cube keeps a shear stress of about 1 GPa, and aged them: it put a vacancy (neutral, and +2) or a proton at each O, or a hydride beside each metal atom, relaxed, undid that and relaxed again, and kept any form that was over 0.04 eV lower with no O–O or metal–metal bond. A wider search can still find lower ones. A sputtered or ALD film isn't made so, and its structure may differ.", "known_errors": "At 30 sites of ten such defects in three compositions, r²SCAN's search was repeated with up to twice the starts and other random shakes. Of their 55 forms, 51 kept their energy within 0.05 eV. The other four differed by 0.3 to 0.5 eV (20 to 35% of r²SCAN's mean gap), two each way, so a search can miss a lower form. In cells four times as large, relaxed again in r²SCAN at the lower cutoff and with no new search, 55 formation energies moved by 0.13 eV, and 39 levels by 0.12 (root mean squares; both about 9% of that gap). Those of charged added O, of two holes and of two trapped electrons moved by up to 0.5. At the same structures, 16 r²SCAN levels differed in VASP by 0.04 eV, and 47 formation energies by 0.08 (root mean squares; 3 and 6% of that gap). From each method's conduction edge, 27 two-electron levels of added O, and of N, F or Cl in an O's place, lay on average 0.60 eV higher in r²SCAN than in the RPA with G₀W₀'s edge, and 0.42 higher in HSE06 (20 and 14% of G₀W₀'s gap). DD-PBE0's and HISS's differed from the RPA's by 2 and 4% of it (root mean squares).", "lab_check": "No energy or level of this defect in an amorphous film was compared with a measurement, so those and their trends with composition are unchecked. In crystals, the enthalpies of making Zn₃N₂, GaN and InN from their metals' oxides and N₂, with O₂ given off, were compared with measured ones, at 298 K and with r²SCAN's harmonic modes. HSE06's were 8% too low (0.39 eV for each N; a root mean square), which misses our bar of 0.2 eV, DD-PBE0's 8%, r²SCAN's 6% and HISS's 3%. HSE06's changes between metals were off by 22% of the measured changes, within our bar of 50%. In crystalline ZnO, the (0/−1) level's depth under the conduction edge was compared with a measured optical threshold. HSE06's was 45% too shallow (0.95 eV), which misses our bar of 0.3 eV, r²SCAN's 72%, DD-PBE0's 30% and HISS's 27%, though a threshold can overstate a level's depth. There HSE06 puts most of the neutral form's hole on N, as is observed. The level's change between oxides is unchecked. HSE06's gap of amorphous InGaZnO₄ is 21% under measured ones, and DD-PBE0's and HISS's are 8 to 9% over.", "cell": {"atoms": "In24 Ga24 Zn24 O96", "side_Å": 13.5, "film's_density_g/cm³": 5.24}, "site": "cell 4, site 93 (Ga2Zn), an O that was chosen at random, apart from its cell's others", "that_O_in_the_perfect_film": {"its_metals_(and_how_many_O_each_has)": "Ga at 1.86 Å (4 O), Ga at 1.88 Å (4 O), Zn at 2.04 Å (4 O)", "Bader_charge_e": -1.31, "electron's_potential_energy_over_the_mean_at_O_eV": -0.22, "atoms_within_3.5_Å_of_it_xyz": "O 0.00 0.00 0.00; Ga 1.74 0.64 0.17; Ga -0.57 -1.74 0.40; Zn -1.57 0.89 -0.95; O 2.15 0.71 -1.63; O -1.42 -1.37 1.98; O 1.53 2.39 0.74; O -2.98 -0.24 -0.36; O 0.82 -2.86 0.76; O -0.78 1.21 -2.74; O -1.56 -2.63 -0.94; O 3.09 -0.34 1.00; Ga 0.97 1.66 -2.71; Zn 2.52 -2.14 0.84"}, "cell's_gap_eV": {"r²SCAN": 1.56, "HSE06": 2.66, "DD-PBE0": 3.91, "HISS": 3.53, "HSE06, relaxed": 2.73}, "calculated_static_permittivity_in_the_correction": 10.0, "charges": [{"charge": "+1", "starting_structures": "31", "it_is": "N bonded to an O", "bonds": ["O–N at 1.484 Å"], "its_anions": [{"atom": "O", "its_metals_(and_how_many_O_each_has)": "Ga at 1.92 Å (4 O), In at 2.32 Å (5 O)", "Bader_charge_e": -0.88}, {"atom": "N", "its_metals_(and_how_many_O_each_has)": "Ga at 1.87 Å (2 O), Zn at 2.04 Å (3 O), Zn at 2.23 Å (3 O)", "Bader_charge_e": -0.83}], "from_the_chosen_site_Å": 1.07, "film's_change": {"furthest_move": "O by 2.58 Å", "move_over_0.5_Å": "4 O and 1 Ga", "bonds_broken": "2 Ga–O and 1 Zn–O", "bonds_made": "1 In–O and 2 Ga–O"}, "atoms_within_3.5_Å_xyz": "O 0.62 0.20 0.36; N -0.62 -0.20 -0.36; Ga -0.33 -1.95 -0.98; Ga 2.21 0.62 -0.63; Zn -1.61 0.82 -1.82; In 0.51 2.24 1.45; Zn -2.63 -0.68 0.48; O 2.01 2.39 -0.19; O 1.05 -2.93 -0.38; O -0.60 1.05 3.02; O 2.13 0.33 -2.46; O -2.99 -0.51 -1.40; O -1.23 3.04 0.72", "its_own_atoms'_wavenumbers_cm⁻¹": [820, 637, 509, 391, 349, 266], "highest_filled_Kohn–Sham_level,_where_it's_over_the_valence_edge_and_lies_at_the_defect,_from_the_conduction_edge_eV": {"HSE06, relaxed": -2.54}, "formation_energy_eV": {"r²SCAN": 5.43, "HSE06": 5.65, "DD-PBE0": 6.27, "HISS": 6.32, "HSE06, relaxed": 5.67}, "of_which_the_images'_correction_in_r²SCAN_eV": 0.11, "to_add_for_a_free_energy_eV": {"against": "1 bar of N₂ and 0.2 bar of O₂", "100 °C": -0.05}}, {"charge": "0", "starting_structures": "7, of which 1 shared their charge with a band, or had no bond to hold it", "its_anions": [{"atom": "N", "its_metals_(and_how_many_O_each_has)": "Ga at 1.93 Å (3 O), Ga at 1.94 Å (3 O), Zn at 2.03 Å (3 O)", "Bader_charge_e": -1.14, "spin": 0.81}], "atoms_with_at_least_0.1_of_the_hole's_spin": [{"atom": "N", "its_metals_(and_how_many_O_each_has)": "Ga at 1.93 Å (3 O), Ga at 1.94 Å (3 O), Zn at 2.03 Å (3 O)", "Bader_charge_e": -1.14, "spin": 0.81, "is_the_defect's_own_atom": true}], "from_the_chosen_site_Å": 0.07, "film's_change": {"furthest_move": "O by 0.10 Å"}, "atoms_within_3.5_Å_xyz": "N 0.00 0.00 0.00; Ga 1.81 0.63 0.23; Ga -0.53 -1.83 0.36; Zn -1.58 0.89 -0.92; O 2.14 0.62 -1.59; O -1.37 -1.40 1.94; O 1.65 2.38 0.81; O -3.01 -0.28 -0.38; O -0.75 1.13 -2.76; O 0.86 -2.94 0.76; O -1.55 -2.71 -0.94; Ga 0.99 1.61 -2.68; O 3.16 -0.39 1.02; Zn 2.54 -2.18 0.84", "formation_energy_eV": {"r²SCAN": 4.24, "HSE06": 4.34, "DD-PBE0": 4.35, "HISS": 4.42, "HSE06, relaxed": 4.33}}, {"charge": "−1", "starting_structures": "21", "it_is": "a nitride ion", "its_anions": [{"atom": "N", "its_metals_(and_how_many_O_each_has)": "Ga at 1.91 Å (3 O), Ga at 1.93 Å (3 O), Zn at 2.03 Å (3 O), In at 2.34 Å (4 O)", "Bader_charge_e": -1.57}], "from_the_chosen_site_Å": 0.66, "film's_change": {"furthest_move": "In by 0.86 Å", "move_over_0.5_Å": "1 In", "bonds_broken": "1 In–O"}, "atoms_within_3.5_Å_xyz": "N 0.00 0.00 0.00; Ga 1.84 0.35 -0.37; Ga -0.50 -1.87 0.08; Zn -1.49 0.67 -1.20; In 0.13 1.62 1.68; O 1.78 2.11 0.22; O -1.53 -1.84 1.58; O 2.10 0.20 -2.19; O -3.03 -0.47 -0.78; O 0.85 -3.10 0.27; O 3.21 -0.66 0.43; O -0.79 0.81 -3.15; O -1.52 2.78 1.20; O -1.47 -2.73 -1.38", "its_own_atoms'_wavenumbers_cm⁻¹": [688, 520, 406], "highest_filled_Kohn–Sham_level,_where_it's_over_the_valence_edge_and_lies_at_the_defect,_from_the_conduction_edge_eV": {"HSE06": -2.34, "DD-PBE0": -3.54, "HISS": -3.11, "HSE06, relaxed": -2.43}, "formation_energy_eV": {"r²SCAN": 3.91, "HSE06": 3.64, "DD-PBE0": 3.19, "HISS": 3.51, "HSE06, relaxed": 3.6}, "of_which_the_images'_correction_in_r²SCAN_eV": 0.13, "to_add_for_a_free_energy_eV": {"against": "1 bar of N₂ and 0.2 bar of O₂", "100 °C": -0.05}}], "between_the_charges'_forms_in_r²SCAN_Å": {"+1 and 0": 1.1, "+1 and −1": 0.6, "0 and −1": 0.6}, "levels_from_the_conduction_edge_eV": {"(+1/−1)": {"r²SCAN": -0.76, "HSE06": -1.0, "DD-PBE0": -1.54, "HISS": -1.4, "HSE06, relaxed": -1.04}, "(+1/0)": {"r²SCAN": -1.19, "HSE06": -1.32, "DD-PBE0": -1.92, "HISS": -1.9, "HSE06, relaxed": -1.34}, "(0/−1)": {"r²SCAN": -0.34, "HSE06": -0.69, "DD-PBE0": -1.16, "HISS": -0.9, "HSE06, relaxed": -0.74}}, "those_levels_over_the_valence_edge_eV": {"(+1/−1)": {"r²SCAN": 0.8, "HSE06": 1.66, "DD-PBE0": 2.37, "HISS": 2.13, "HSE06, relaxed": 1.69}, "(+1/0)": {"r²SCAN": 0.37, "HSE06": 1.35, "DD-PBE0": 1.98, "HISS": 1.63, "HSE06, relaxed": 1.39}, "(0/−1)": {"r²SCAN": 1.22, "HSE06": 1.97, "DD-PBE0": 2.75, "HISS": 2.63, "HSE06, relaxed": 1.99}}, "correlation_energy_U,_the_second_electron's_level_less_the_first's_eV": {"r²SCAN": 0.85, "HSE06": 0.62, "DD-PBE0": 0.77, "HISS": 1.0, "HSE06, relaxed": 0.6}, "stablest_of_these_charges_at_the_conduction_edge,_before_any_hop": {"r²SCAN": "−1", "HSE06": "−1", "DD-PBE0": "−1", "HISS": "−1", "HSE06, relaxed": "−1"}, "those_methods_agree_on_it": true, "formation_energy_of_this_site's_bare_vacancy,_before_any_settling_elsewhere,_by_charge_eV": {"+2": {"r²SCAN": 2.99, "HSE06": 3.48, "DD-PBE0": 4.6, "HISS": 4.53, "HSE06, relaxed": 3.55}, "0": {"r²SCAN": 4.12, "HSE06": 3.94, "DD-PBE0": 4.05, "HISS": 4.32, "HSE06, relaxed": 3.94}}, "energy_of_filling_it_from_½N₂,_with_electrons_at_the_conduction_edge_eV": {"from charge 0 to −1": {"r²SCAN": -0.21, "HSE06": -0.3, "DD-PBE0": -0.86, "HISS": -0.81, "HSE06, relaxed": -0.34}, "from charge +2 to −1": {"r²SCAN": 0.92, "HSE06": 0.16, "DD-PBE0": -1.42, "HISS": -1.02, "HSE06, relaxed": 0.04}}, "note_on_the_runs": "A run of rough relaxations has up to four, with the time of all and the steps of the longest.", "run_times": ["rough r²SCAN relaxations of a search, in our DFT code, 30 runs (168 atoms): 169 to 2,275 s each on 4 vCPUs (AMD EPYC, Intel Xeon).", "relaxations with a learned potential, and not DFT, 2 runs (168 atoms): 5 to 6 s each on one shared H100.", "r²SCAN relaxation and single point, in our DFT code, 3 runs (168 atoms): 500 to 979 s each on 8 vCPUs (Intel Xeon).", "single points in HSE06, DD-PBE0, HISS, with the search for lower states, in our DFT code, 4 runs (168 atoms): 42 to 106 s each on one H100.", "HSE06 relaxation and single point, in our DFT code, 4 runs (168 atoms): 23 to 49 s each on one H100.", "r²SCAN force constants by finite differences, in our DFT code, 3 runs (168 atoms): 371 to 416 s each on 8 vCPUs (AMD EPYC, Intel Xeon).", "the molecule N₂ in each method, with its modes, in our DFT code (2 atoms): 323 s on 8 vCPUs (Intel Xeon).", "the molecule O₂ in each method, in our DFT code (2 atoms): 46 s on one H200.", "rough r²SCAN relaxations of a search, in our DFT code (168 atoms): 11 s on one H200.", "r²SCAN relaxation and single point, in our DFT code (168 atoms): 18 s on one H200.", "single points in r²SCAN, HSE06, DD-PBE0, HISS, with the search for lower states, in our DFT code (168 atoms): 125 s on one H200.", "single points in HSE06, with the search for lower states, in our DFT code (168 atoms): 43 s on one H100."]}